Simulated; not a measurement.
{"material": "amorphous Al₉₄Zr₆ oxynitride with 12% N", "family": "amorphous high-κ oxides", "design": {"base": "Al", "second": "Zr", "second_percent": 6, "third": null, "third_percent": 0, "fourth": null, "fourth_percent": 0, "nitrogen": 12}, "nominal_atomic_percent": {"Al": 38.47, "N": 7.09, "O": 51.98, "Zr": 2.46}, "method": "One cell of this glass, which learned potentials quenched from the melt and DFT then relaxed. One cell's values scatter about the glass's. Springs kept the hot anions from pairing. So fast a quench leaves more disorder than a real glass has, and the composition may really crystallise or unmix. VASP then calculated the cells in r²SCAN+rVV10 at one k-point, without spin. A cell counts as relaxed if no force is over 0.15 eV/Å. A learned potential proposes how the ions follow a strain or a field, and directions in which it slides are pinned. That can leave one cell's modulus a fifth too high. The moduli are Voigt's averages, an upper bound. Neighbours are counted within 1.32 times the cation's usual distance to its three nearest anions, and their means are over the cations. The mean bond length averages each kind of bond's median. The formation energy is from the elements' crystals and molecules, whose runs had their own cutoff and k-meshes, with no correction. The electrons' responses are plain r²SCAN's. The spectrum is of independent electrons on a finer mesh, with the empty bands raised by HSE06's shift. Tauc's line is fitted where α is 30,000 to 200,000 per cm, and no gap is given where it ends well below the cells' lowest transitions. The index is at 633 nm, from ε∞ in a finite field, with that spectrum's dispersion.", "check_against_measurements": {"summary": "Against measurements on dense films and bulk glasses of oxides and oxynitrides, this method's mean error, and its root-mean-square error in a change, were: density 1% low and 5% (45 cases); Young's modulus 18% low and 21% (29 cases); index 1% high and 3% (34 cases); dielectric constant κ 3% low and 37% (76 cases); Tauc gap 13% low and 23% (31 cases, and 1 with no value). Over amorphous materials of all sorts, they were 1% high and 2% for 50 bond lengths, and 1% high and 13% for 53 coordination numbers. No formation energy or thermal conductivity was compared.", "properties": {"density": {"bar": "met", "least_change_taken_as_resolved": "12%"}, "Young's modulus": {"bar": "missed, with an error in a change of 21% (23% among films), against a bar of 11% and 64% for predicting no change", "least_change_taken_as_resolved": "26%"}, "refractive index": {"bar": "missed, with an error in a change of 4.1% among films, against a bar of 3.5% and 19% for predicting no change", "least_change_taken_as_resolved": "7%"}, "dielectric constant κ": {"bar": "missed, with an error in a change of 37% (45% among films), against a bar of 15% and 90% for predicting no change", "least_change_taken_as_resolved": "57%"}, "Tauc gap": {"bar": "missed, with an error in a change of 23%, against a bar of 9% and 39% for predicting no change", "least_change_taken_as_resolved": "26%"}, "mean bond length": {"bar": "missed, with an error in a change of 2.7% among films, against a bar of 2% and 22% for predicting no change", "least_change_taken_as_resolved": "4%"}, "mean coordination number": {"bar": "missed, with an error in a change of 13% (15% among films), against a bar of 10% and 69% for predicting no change", "least_change_taken_as_resolved": "17%"}}}, "atoms_in_the_cell": {"Al": 39, "N": 7, "O": 52, "Zr": 2}, "density_g_per_cm3": 3.396, "youngs_modulus_gpa": 179.621, "mean_coordination": 4.683, "mean_bond_length_angstrom": 1.848, "formation_energy_ev_per_atom": -2.981, "static_dielectric_constant": 9.817, "refractive_index": 1.776, "tauc_gap_ev": 5.12, "bulk_modulus_gpa": 129.731, "shear_modulus_gpa": 70.759, "electronic_dielectric_constant": 3.096, "hse06_gap_between_levels_at_gamma_ev": 4.604, "failures": [], "structure_from_the_learned_potential": {"cubic_cell_side_angstrom": 10.208, "positions_angstrom": {"Al": [[2.048, 9.426, 1.376], [6.057, 6.206, 7.273], [6.938, 7.844, 4.807], [5.565, 0.749, 8.004], [2.687, 6.188, 0.868], [2.488, 3.523, 4.794], [9.426, 0.449, 5.815], [4.423, 8.932, 6.242], [1.206, 4.317, 9.692], [3.88, 3.667, 0.305], [9.435, 7.373, 5.936], [6.785, 8.545, 1.588], [7.826, 4.965, 4.647], [8.628, 6.429, 1.805], [7.417, 1.94, 3.819], [2.047, 0.332, 4.21], [0.575, 4.953, 6.772], [3.214, 6.861, 8.087], [7.629, 2.872, 6.807], [0.658, 7.596, 8.949], [5.581, 6.181, 0.324], [0.678, 1.385, 9.937], [9.107, 3.708, 1.642], [4.257, 2.417, 3.204], [4.236, 7.869, 2.369], [3.435, 4.214, 7.398], [4.831, 5.618, 3.717], [1.583, 1.926, 6.791], [5.38, 3.339, 5.711], [1.536, 2.622, 2.074], [4.769, 10.016, 0.612], [5.078, 9.9, 3.894], [2.633, 9.952, 8.552], [0.15, 5.149, 3.632], [2.354, 6.526, 5.119], [9.304, 9.107, 0.26], [8.251, 1.021, 8.64], [0.078, 8.13, 3.488], [7.92, 8.592, 7.698]], "N": [[4.378, 3.934, 4.25], [7.501, 7.181, 6.594], [7.202, 3.321, 5.041], [7.029, 9.961, 8.336], [1.502, 1.139, 8.383], [2.488, 2.062, 3.597], [2.408, 5.667, 6.849]], "O": [[9.529, 5.421, 5.287], [6.558, 6.261, 8.985], [9.319, 9.105, 6.669], [0.992, 0.697, 5.598], [3.862, 6.246, 9.658], [8.681, 7.929, 4.311], [2.876, 3.735, 9.013], [4.097, 10.074, 7.525], [0.782, 8.779, 0.169], [0.907, 7.568, 5.031], [9.3, 0.565, 9.965], [3.282, 2.753, 6.372], [3.969, 9.76, 2.38], [2.111, 8.254, 8.115], [4.62, 7.39, 7.123], [7.771, 4.536, 7.326], [5.966, 2.116, 6.942], [5.638, 1.381, 3.74], [3.17, 9.701, 10.175], [6.973, 6.703, 1.374], [0.304, 3.021, 0.426], [2.411, 4.333, 1.16], [8.489, 0.738, 4.401], [1.284, 6.136, 9.857], [5.97, 8.419, 3.198], [4.355, 2.415, 1.475], [8.612, 8.461, 1.693], [1.543, 1.044, 1.223], [1.845, 5.111, 4.166], [5.542, 4.241, 0.241], [2.582, 7.688, 1.739], [0.985, 3.393, 5.962], [8.919, 5.132, 0.509], [1.138, 9.482, 3.063], [4.493, 6.048, 1.983], [8.89, 1.641, 7.081], [6.474, 0.161, 1.236], [0.089, 6.615, 2.546], [10.122, 6.594, 7.489], [3.834, 7.043, 4.268], [8.966, 7.909, 9.159], [3.515, 9.745, 4.907], [5.033, 1.246, 9.609], [5.932, 9.238, 5.424], [7.569, 2.522, 9.246], [7.792, 2.577, 2.113], [8.498, 5.017, 2.986], [6.425, 6.081, 4.444], [5.092, 4.695, 6.938], [5.211, 8.221, 0.722], [0.063, 4.272, 8.343], [0.22, 3.545, 2.832]], "Zr": [[8.55, 5.634, 8.718], [6.394, 2.28, 0.583]]}}, "structure_relaxed_by_dft": {"cubic_cell_side_angstrom": 10.192, "positions_angstrom": {"Al": [[2.048, 9.412, 1.371], [6.074, 6.172, 7.248], [6.928, 7.832, 4.806], [5.554, 0.743, 7.988], [2.676, 6.174, 0.872], [2.484, 3.521, 4.787], [9.413, 0.452, 5.799], [4.418, 8.917, 6.233], [1.19, 4.31, 9.683], [3.875, 3.666, 0.298], [9.425, 7.368, 5.929], [6.78, 8.533, 1.592], [7.813, 4.956, 4.668], [8.615, 6.416, 1.811], [7.405, 1.931, 3.812], [2.043, 0.332, 4.198], [0.567, 4.944, 6.763], [3.219, 6.847, 8.065], [7.604, 2.885, 6.833], [0.655, 7.58, 8.936], [5.57, 6.187, 0.315], [0.678, 1.386, 9.924], [9.088, 3.702, 1.656], [4.251, 2.41, 3.195], [4.227, 7.85, 2.375], [3.433, 4.197, 7.387], [4.827, 5.602, 3.707], [1.584, 1.914, 6.775], [5.362, 3.311, 5.699], [1.528, 2.618, 2.071], [4.766, 9.999, 0.613], [5.07, 9.881, 3.89], [2.627, 9.925, 8.536], [0.146, 5.141, 3.632], [2.355, 6.521, 5.108], [9.283, 9.103, 0.26], [8.252, 1.024, 8.617], [0.077, 8.119, 3.475], [7.899, 8.58, 7.688]], "N": [[4.369, 3.923, 4.241], [7.498, 7.183, 6.573], [7.193, 3.303, 5.042], [7.019, 9.949, 8.346], [1.497, 1.128, 8.369], [2.482, 2.058, 3.592], [2.407, 5.648, 6.827]], "O": [[9.523, 5.415, 5.288], [6.546, 6.265, 8.968], [9.304, 9.096, 6.662], [0.991, 0.69, 5.585], [3.848, 6.238, 9.642], [8.671, 7.911, 4.299], [2.863, 3.73, 8.999], [4.088, 10.054, 7.515], [0.779, 8.777, 0.161], [0.907, 7.559, 5.022], [9.281, 0.582, 9.96], [3.281, 2.739, 6.359], [3.961, 9.746, 2.376], [2.11, 8.232, 8.098], [4.624, 7.371, 7.101], [7.731, 4.573, 7.292], [5.946, 2.104, 6.931], [5.628, 1.377, 3.744], [3.172, 9.682, 10.156], [6.966, 6.691, 1.37], [0.298, 3.018, 0.434], [2.402, 4.318, 1.162], [8.493, 0.731, 4.372], [1.274, 6.125, 9.849], [5.96, 8.402, 3.197], [4.369, 2.424, 1.47], [8.607, 8.448, 1.701], [1.544, 1.04, 1.222], [1.841, 5.104, 4.163], [5.539, 4.244, 0.221], [2.577, 7.677, 1.732], [0.983, 3.384, 5.958], [8.914, 5.117, 0.517], [1.137, 9.468, 3.052], [4.483, 6.03, 1.973], [8.872, 1.644, 7.054], [6.463, 0.161, 1.242], [0.097, 6.6, 2.541], [10.108, 6.586, 7.48], [3.828, 7.031, 4.243], [8.945, 7.898, 9.149], [3.508, 9.726, 4.899], [5.023, 1.246, 9.592], [5.927, 9.231, 5.417], [7.555, 2.542, 9.176], [7.773, 2.568, 2.104], [8.484, 5.011, 2.999], [6.41, 6.067, 4.442], [5.085, 4.675, 6.932], [5.206, 8.201, 0.723], [0.046, 4.263, 8.334], [0.218, 3.536, 2.839]], "Zr": [[8.538, 5.625, 8.719], [6.389, 2.282, 0.558]]}}, "run_times": ["melt and quench on the learned potential PET-MAD-S 1.6 (with VASP's single points, to correct its pressure), 6 runs (98 to 100 atoms): 6,352 to 6,648 s each on 4 vCPUs (AMD EPYC).", "r²SCAN+rVV10 relaxation in VASP, 6 runs (98 to 100 atoms): 153 to 308 s each on 16 vCPUs (AMD EPYC, Intel Xeon).", "r²SCAN response to a field in VASP, 4 runs (98 to 100 atoms): 537 to 1,121 s each on 16 vCPUs (AMD EPYC, Intel Xeon).", "r²SCAN+rVV10 force constants in VASP, 4 runs (98 to 100 atoms): 381 to 524 s each on 16 vCPUs (AMD EPYC, Intel Xeon).", "r²SCAN+rVV10 elastic constants in VASP, 6 runs (98 to 100 atoms): 475 to 875 s each on 16 vCPUs (AMD EPYC, Intel Xeon).", "HSE06 levels in VASP, 4 runs (98 to 100 atoms): 83 to 284 s each on 16 vCPUs (AMD EPYC, Intel Xeon).", "r²SCAN optical spectrum in VASP, 4 runs (98 to 100 atoms): 227 to 573 s each on 16 vCPUs (AMD EPYC, Intel Xeon)."]}